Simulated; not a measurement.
{"formula": "BaNbO3", "space_group": "Pm-3m", "property": "electron–phonon coupling and superconductivity", "method": {"name": "Harmonic phonons and their coupling to the electrons by linear response in r²SCAN, without spin–orbit coupling, and then the isotropic Eliashberg equations, with an assumed μ* of 0.13, the conventional value (arXiv:cond-mat/9604124), which we take at the phonons' root mean square energy", "program": "dft", "known_error": "In our tests on 39 superconductors it gave 0.3 to 5.5 times the measured transition temperature, and typically 1.3 times, on 20 its λ was typically 1.5 times the value inferred from experiment, and a few metals that hardly superconduct, or don't, got transitions of up to 12 K."}, "notes": ["The mesh of phonons stands for a supercell 12 Å wide. The electrons' smearing of 0.4 eV, with which the phonons were calculated, can hide a weak charge-density wave.", "A transition temperature of zero means that none was found down to 0.1 K."], "caution": "Some of these results are doubtful; see the notes after them.", "structure": {"cell": {"a": 4.1}, "sites": [["Ba", "1a", 0, 0, 0], ["Nb", "1b", 0.5, 0.5, 0.5], ["O", "3c", 0, 0.5, 0.5]], "relaxed_in": "r²SCAN", "starting_structure": "a calculated one from the Materials Project"}, "values": {"electron_phonon_coupling_lambda": 0.2, "lambda_by_the_element_that_moves": {"Ba": 0.03, "Nb": 0.04, "O": 0.14}, "three_lowest_branches_share_of_lambda_percent": 15, "most_strongly_coupled_share_of_the_zone_that_gives_half_of_lambda_percent": 36, "superconducting_temperature_K": 0.0, "superconducting_temperature_at_other_mu_star_K": {"0.10": 0, "0.16": 0}, "superconducting_temperature_anisotropic_K": 0.0, "sommerfeld_coefficient_with_phonon_enhancement_mJ_per_K2_per_mol_of_formula_units": 3.5, "states_of_both_spins_at_fermi_level_per_eV_per_atom": 0.25, "plasma_energy_eV": 4.7, "root_mean_square_fermi_speed_1e6_m_per_s": 0.68, "coupling_weighted_logarithmic_mean_phonon_energy_meV": 38, "coupling_weighted_root_mean_square_phonon_energy_meV": 48, "lambda_times_mean_square_phonon_energy_meV2": 470, "phonon_energy_below_which_half_of_lambda_lies_meV": 46, "highest_phonon_energy_meV": 84}, "ground_state": {"method": "r²SCAN", "program": "dft", "energy_above_hull_meV_per_atom": 0, "magnetic_order": "none"}, "notes_on_the_results": {"notes": ["With an eighth of the points on the mesh for the Fermi surface, λ comes out 3% lower. The full mesh's density of states is within 3% of the converged one. The phonons' own mesh wasn't refined. The phonons were calculated directly at none of the wavevectors that would double the primitive cell, so an instability there could be missed."]}, "run_times": {"this_property": ["r²SCAN single point, 2 runs (5 atoms): 2 s (128 k-points) and 3 s (1,372 k-points) on 4 vCPUs (AMD EPYC).", "r²SCAN relaxation (5 atoms, 9×9×9 k-mesh, 3 steps): 6 s on 4 vCPUs (AMD EPYC).", "r²SCAN DFPT electron–phonon coupling with its ground state, Boltzmann resistivity and Eliashberg equations (5 atoms, 9×9×9 k-mesh, 3×3×3 q-mesh, 24×24×24 fine k- and q-mesh): 10 min on 16 vCPUs (AMD EPYC).", "Together these used 2.7 vCPU-hours."]}}